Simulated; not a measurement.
{"formula": "ZrRhBi", "space_group": "F-43m", "property": "dielectric response", "method": {"name": "r²SCAN perturbation theory, at 0 K", "program": "dft", "known_error": "In our tests of r²SCAN on salts of Pb or Bi, without spin–orbit coupling, the static permittivity was typically 17% from the measured one and up to 68% (12 crystals), and the electronic permittivity was typically 26% too low where it was over 10 (6 crystals)."}, "notes": ["The indices and the reflectance, at normal incidence, hold well below the gap and above the vibrations, and the polarisability is by Clausius and Mossotti's relation.", "The listed frequencies are harmonic, at Γ and transverse, with each degenerate set given once. Stability away from Γ wasn't calculated.", "The static permittivity is for a cell that keeps its shape, so it leaves out any part from a piezoelectric strain."], "caution": "Some of these results are doubtful; see the notes after them.", "values": {"static_permittivity": 24.1, "electronic_permittivity": 17.3, "ionic_permittivity": 6.85, "refractive_index": 4.16, "principal_refractive_indices": [4.158, 4.158, 4.158], "birefringence": 0.0, "reflectance_below_the_gap": 0.375, "electronic_polarisability_Å3_per_formula_unit": 13.2, "static_permittivity_tensor": [[24.1, 0, 0], [0, 24.1, 0], [0, 0, 24.1]], "electronic_permittivity_tensor": [[17.3, 0, 0], [0, 17.3, 0], [0, 0, 17.3]], "born_charges_e": [{"site": "Zr", "mean": 3.1}, {"site": "Rh", "mean": -4.71}, {"site": "Bi", "mean": 1.61}], "infrared_active_frequencies_cm-1": [159, 192], "permittivity_that_each_adds": [0.22, 6.64], "other_optical_frequencies_cm-1": [], "highest_polar_longitudinal_frequency_cm-1": 226}, "structure": {"cell": {"a": 6.406}, "sites": [["Zr", "4a", 0, 0, 0], ["Rh", "4c", 0.25, 0.25, 0.25], ["Bi", "4b", 0.5, 0.5, 0.5]], "relaxed_in": "r²SCAN", "starting_structure": "a calculated one, made by putting other elements into a structure from the Materials Project or the Crystallography Open Database and relaxing it with the learned potential PET-OMat"}, "ground_state": {"method": "r²SCAN", "program": "dft", "energy_above_hull_meV_per_atom": 0, "magnetic_order": "none"}, "notes_on_the_results": {"notes": ["The k-mesh may be coarse for the vibrations. It wasn't refined further, since a small error in their forces would change the static permittivity by under 4%.", "The least direct gap is only 1.47 eV in r²SCAN, whose gaps are usually too narrow, and spin–orbit coupling is left out, so the electronic permittivity and the figures that follow from it may be far off.", "Of the 6.85 that the ions add to the mean permittivity, 6.64 comes from the vibration at 192 cm⁻¹ (kinetic energy 56% Rh and 43% Zr). The lowest vibration that adds 0.1 or more is at 159 cm⁻¹ (47% Bi, 34% Zr and 18% Rh), and adds 0.22. The polar vibrations' mean frequency, weighted by what each adds and taken over inverse squares, is 191 cm⁻¹.", "The lowest optical vibration's kinetic energy is 47% Bi, 34% Zr and 18% Rh, and the highest one's 56% Rh and 43% Zr.", "The remaining notes are on the crystal's structure and ground state.", "Spin–orbit coupling narrows the gap in r²SCAN little, if at all. In our tests on such compounds of Pb, Bi or Po, that gap was typically 20 to 30% narrower than HSE06's, which may itself be too wide."]}, "run_times": {"this_property": ["r²SCAN DFPT Γ-point phonons, permittivity and Born charges with their ground state (3 atoms, 7×7×7 k-mesh, further k-points of its own for the field's response): 22 s on 4 vCPUs (Intel Xeon 6975P-C)."]}}